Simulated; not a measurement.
{"formula": "FeF3", "space_group": "Pm-3m", "property": "refractive index and optical absorption", "method": {"name": "r²SCAN+U by independent particles, moved to HSE06's gap, without excitons, local fields, phonons or spin–orbit coupling", "program": "dft", "known_error": "We have no test on magnets, and in our tests on 54 other crystals with direct gaps over 1.2 eV, it missed the refractive index measured below the gap by 3% on average."}, "notes": ["In a magnet one shift for all transitions is crude, and those within an ion's own shell, which colour many such crystals, are missing.", "The onsets share the error of HSE06's gap. In our tests on 44 magnetic insulators of 3d metals, HSE06 missed the measured gap, mostly an edge of absorption, by 0.7 eV on average, and was usually too wide.", "The remaining notes are on the crystal's structure and ground state.", "In our tests on five chlorides and bromides, the gap in r²SCAN with a U was up to 1.5 eV too narrow. We have tested no fluoride, whose gap may be several eV too narrow.", "r²SCAN+U can choose the wrong magnetic order, or give one to a crystal that really has none."], "structure": {"cell": {"a": 3.855}, "sites": [["Fe", "1a", 0, 0, 0], ["F", "3d", 0.5, 0, 0]], "relaxed_in": "r²SCAN+U (U = 2.5 eV on Fe)", "starting_structure": "a calculated one from the Materials Project"}, "values": {"refractive_index_at_long_wavelengths": 1.53, "electronic_permittivity": 2.35, "refractive_index_at_589_nm": 1.56, "abbe_number": 32, "onset_of_direct_absorption_at_1_per_μm_eV": 5.58, "onset_above_band_gap_eV": 0.0, "onset_of_direct_absorption_at_10_per_μm_eV": 5.65, "direct_absorption_at_589_nm_per_μm": 0, "efficiency_of_an_ideal_solar_cell_0.5_μm_thick_by_direct_absorption_percent": 0.0}, "measured": ["Measured on FeF3 (rhombohedral, R-3c): refractive index 1.54 (single crystal, at 525 nm)."], "ground_state": {"method": "r²SCAN+U", "program": "dft", "energy_above_hull_meV_per_atom": 9, "magnetic_order": "antiferromagnetic"}, "notes_on_the_results": {"notes": ["Every transition is moved up by 1.29 eV, which makes the least direct gap 5.58 eV, as in HSE06. That is also its band gap.", "The transition across r²SCAN+U's least direct gap is weak: its Kane energy 2|p|²/m is 0.17 eV, as a mean over polarisations. That is summed over the 2 transitions within about 0.03 eV of the lowest. The first transition at that point whose mean Kane energy is 1 eV or more lies 1.02 eV higher. But absorption is strong just above that gap, so the transition across the least direct gap doesn't describe the edge.", "Up to 13 eV, the mean ε₂, smoothed, has peaks of 8.2 at 6.7 eV, 1.2 at 9.7 eV, 0.67 at 11.2 eV and 0.68 at 12.7 eV.", "The remaining notes are on the crystal's structure and ground state.", "The crystal's relaxation began in space group P321 with 12 atoms in the primitive cell, and ended within 0.03 Å of the higher symmetry of space group Pm-3m.", "The crystal lies 9 meV per atom above another structure of this formula, a measured one (COD 1000476) in space group R-3c."]}, "run_times": {"this_property": ["HSE06 single point (8 atoms, 4×4×4 k-mesh, spin-polarised): 9 s on 16 vCPUs (AMD EPYC).", "r²SCAN+U single point with independent-particle optics, 2 runs (8 atoms, 7×7×7 k-mesh, spin-polarised): 13 s (1 k-point for the optics, 25 empty bands) and 1.7 min (35 empty bands) on 4 vCPUs (AMD EPYC).", "Together these used 10 vCPU-minutes."]}}